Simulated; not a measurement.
{"guest": "Ni", "face": "Rh(100)", "about": "Ni in place of Rh, from the face inwards. That bears on whether it gathers at the face of a growing film of Rh, or is buried in it.", "method": "Plane-wave PAW DFT in VASP 6.6.1, with its usual datasets at 450 eV. rev-vdW-DF2 made the structures, from the proposals of the learned potential PET-MAD. RPBE, BEEF-vdW and r²SCAN+rVV10 are single points on those, with all lengths scaled to each one's own lattice. The face is an ideal one, in a small cell with no other defect, and energies are electronic unless they say otherwise. The slab is Rh48, 9.4 Å thick with its lowest 16 atoms held, in a cell of 0.58 nm² by 23 Å. Its k-mesh is 3×3 for structures and 5×5 for energies, which are extrapolated from a Gaussian smearing of 0.2 eV, and have a dipole correction. The slab's runs have no spin, and each state was tested for a magnet from one start in rev-vdW-DF2. Against rev-vdW-DF2's, lengths are +1.2% in RPBE, +1.2% in BEEF-vdW, -0.3% in r²SCAN+rVV10. The guest is counted from ferromagnetic solid Ni, and the atom that it replaces from solid Rh.", "search": "One Rh atom was replaced in each of 3 of its planes. At each site, PET-MAD relaxed 32 starts up to 1.5 Å off the site, and DFT the lowest one or two that stayed within 2.4 Å of it and left the other atoms on theirs. Any structure in which whole planes of the film had slid was set aside, even if lower, since these values are for the unfaulted film. The guest may be lower between the atoms, on top of the face, or where a neighbour has filled the site, none of which is sought here, and nor is any barrier.", "known_errors": ["Our check against measurements, mostly quoted ones, had only lone atoms in pure metals, with no halogen and only two on a lattice site. It added the interstitials' zero-point energies. For the deepest H's energy against the enthalpy of solution in the bulk, in 14 cases (H), rev-vdW-DF2 was off by a mean 0.11 eV (24% of their mean size), and by 21% in the changes between them, which met our mark. The first figure is 42% in RPBE, 52% in BEEF-vdW and 23% in r²SCAN+rVV10. For the face's state against the deepest, beside the enthalpy of segregation, in 15 cases (C, S, Si and H), rev-vdW-DF2 was off by a mean 0.29 eV (23% of their mean size), and by 56% in the changes between them, which missed our mark. The first figure is 25% in RPBE, 25% in BEEF-vdW and 30% in r²SCAN+rVV10. Those on a lattice site were off by 0.70 eV (50%) and 0.75 eV (79%), against measurements that we had marked beforehand as weak.", "In random samples, the differences between a case's states and tops moved by a mean 0.01 eV (1% of their mean size) and at most 0.10 eV, in 174 cases, with two more k-points each way in rev-vdW-DF2. Lone atoms' formation energies then moved by a mean 0.01 eV (1% of their mean size) and at most 0.14 eV, in 171 cases. The Bader charges' grid wasn't tested.", "Our DFT code, a second code with its own datasets, differed on the energies between states and tops by a mean 0.02 eV (1% of their mean size) and at most 0.14 eV, in 122 cases, and in r²SCAN+rVV10 by a mean 0.02 eV (1% of their mean size) and at most 0.15 eV, in 122 cases. It didn't repeat the formation energies.", "On lattice sites, a larger slab moved those differences in rev-vdW-DF2 by a mean 0.11 eV (13% of their mean size) and at most 0.53 eV, in 18 cases, and the formation energies by a mean 0.09 eV (5% of their mean size) and at most 0.59 eV, in 20 cases.", "Between the atoms, a larger slab moved those differences in rev-vdW-DF2 by a mean 0.08 eV (4% of their mean size) and at most 0.37 eV, in 9 cases, and the formation energies by a mean 0.05 eV (4% of their mean size) and at most 0.20 eV, in 9 cases.", "With three times the starts, on the same potential, 1 of 119 states and 1 of 15 tops were new or over 0.05 eV lower."], "sites": [{"site_under_the_outermost_atoms_Å": 0.0, "the_guest_lies": "in the site", "formation_energy_eV": {"rev-vdW-DF2": -0.02, "RPBE": -0.01, "BEEF-vdW": 0.01, "r²SCAN+rVV10": 0.08, "range": "0.10 eV, of values near zero", "signs": "too near zero to tell"}, "energy_over_that_at_3.7_Å_eV": {"rev-vdW-DF2": -0.26, "RPBE": -0.22, "BEEF-vdW": -0.22, "r²SCAN+rVV10": -0.23, "range": "0.04 eV, 17% of their mean size", "signs": "agree"}, "in_rev-vdW-DF2": {"move_off_the_site_Å": 0.11, "height_over_the_clean_face's_outermost_atoms_Å": -0.11, "nearest_neighbours_Å": {"Rh": [2.56, 2.56, 2.56, 2.56, 2.68, 2.68, 2.68, 2.68]}, "bader_charge_e": 0.12, "largest_move_of_a_film_atom_Å": 0.02, "it_and_its_neighbours_Å": "Ni 0.00 0.00 -0.11; Rh -1.90 0.00 -1.83; Rh 0.00 1.90 -1.83; Rh 0.00 -1.90 -1.83; Rh 1.90 0.00 -1.83; Rh -1.89 -1.89 -0.01; Rh 1.89 -1.89 -0.01; Rh -1.89 1.89 -0.01; Rh 1.89 1.89 -0.01"}}, {"site_under_the_outermost_atoms_Å": 1.8, "the_guest_lies": "in the site", "formation_energy_eV": {"rev-vdW-DF2": 0.18, "RPBE": 0.15, "BEEF-vdW": 0.16, "r²SCAN+rVV10": 0.23, "range": "0.08 eV, 44% of their mean size", "signs": "agree"}, "energy_over_that_at_3.7_Å_eV": {"rev-vdW-DF2": -0.06, "RPBE": -0.06, "BEEF-vdW": -0.08, "r²SCAN+rVV10": -0.09, "range": "0.03 eV, of values near zero", "signs": "agree"}, "in_rev-vdW-DF2": {"move_off_the_site_Å": 0.05, "height_over_the_clean_face's_outermost_atoms_Å": -1.88, "nearest_neighbours_Å": {"Rh": [2.61, 2.61, 2.61, 2.61, 2.65, 2.65, 2.65, 2.65, 2.68, 2.68, 2.68, 2.68]}, "bader_charge_e": 0.21, "largest_move_of_a_film_atom_Å": 0.06, "it_and_its_neighbours_Å": "Ni 0.00 0.00 -1.88; Rh 1.87 0.00 -0.05; Rh 0.00 1.87 -0.05; Rh -1.87 0.00 -0.05; Rh 0.00 -1.87 -0.05; Rh 0.00 -1.90 -3.73; Rh 1.90 0.00 -3.73; Rh -1.90 0.00 -3.73; Rh 0.00 1.90 -3.73; Rh -1.90 1.90 -1.85; Rh -1.90 -1.90 -1.85; Rh 1.90 -1.90 -1.85; Rh 1.90 1.90 -1.85"}}, {"site_under_the_outermost_atoms_Å": 3.7, "the_guest_lies": "in the site", "formation_energy_eV": {"rev-vdW-DF2": 0.24, "RPBE": 0.2, "BEEF-vdW": 0.23, "r²SCAN+rVV10": 0.32, "range": "0.12 eV, 48% of their mean size", "signs": "agree"}, "in_rev-vdW-DF2": {"move_off_the_site_Å": 0.01, "height_over_the_clean_face's_outermost_atoms_Å": -3.75, "nearest_neighbours_Å": {"Rh": [2.67, 2.67, 2.67, 2.67, 2.68, 2.68, 2.68, 2.68, 2.69, 2.69, 2.69, 2.69]}, "bader_charge_e": 0.17, "largest_move_of_a_film_atom_Å": 0.04, "it_and_its_neighbours_Å": "Ni 0.00 0.00 -3.75; Rh 0.00 -1.89 -1.86; Rh 1.89 0.00 -1.86; Rh 0.00 1.89 -1.86; Rh -1.89 0.00 -1.86; Rh 0.00 -1.89 -5.65; Rh -1.89 0.00 -5.65; Rh 0.00 1.89 -5.65; Rh 1.89 0.00 -5.65; Rh 1.90 -1.90 -3.75; Rh -1.90 -1.90 -3.75; Rh 1.90 1.90 -3.75; Rh -1.90 1.90 -3.75"}}], "doubts": ["Some of these results are doubtful; see the notes after them."], "notes_on_the_results": {"doubts": ["The state at 0.0 Å may be a magnet, as its test with spin gave no usable energy."]}, "run_times": ["rev-vdW-DF2 single points on a crystal at several volumes in VASP, 2 runs (1 atoms): 356 to 361 s each on 16 vCPUs (AMD EPYC).", "RPBE single points on a crystal at several volumes in VASP, 2 runs (1 atoms): 28 to 41 s each on 16 vCPUs (AMD EPYC, Intel Xeon).", "BEEF-vdW single points on a crystal at several volumes in VASP, 2 runs (1 atoms): 242 to 380 s each on 16 vCPUs (AMD EPYC, Intel Xeon).", "r²SCAN+rVV10 single points on a crystal at several volumes in VASP, 2 runs (1 atoms): 82 to 106 s each on 16 vCPUs (AMD EPYC).", "a search with the learned potential PET-MAD, 4 runs (48 atoms): 39 to 50 s each on 16 vCPUs (AMD EPYC).", "rev-vdW-DF2 relaxation of a slab in VASP, with the learned potential PET-MAD choosing the steps, 5 runs (48 atoms): 570 to 1,001 s each on 16 vCPUs (AMD EPYC).", "rev-vdW-DF2 single point on a slab in VASP, with Bader's charges by critic2, 4 runs (48 atoms): 696 to 1,462 s each on 16 vCPUs (AMD EPYC).", "RPBE, BEEF-vdW and r²SCAN+rVV10 single points on a slab in VASP, 4 runs (48 atoms): 4,607 to 4,881 s each on 16 vCPUs (AMD EPYC).", "rev-vdW-DF2 test for spin in VASP, 4 runs (48 atoms): 1,446 to 4,755 s each on 16 vCPUs (AMD EPYC)."]}